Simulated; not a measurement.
{"formula": "La2Ir3Al5", "space_group": "Ibam", "property": "electric field gradients and quadrupole couplings", "method": {"name": "r²SCAN", "program": "dft", "known_error": "These runs use's own PAW data, which differ from the ground state's."}, "notes": ["The gradients are for atoms at rest. Vzz is the tensor's principal value of largest size. A coupling is the size of eQVzz/h, for the isotope's tabulated quadrupole moment Q (Stone, IAEA, INDC(NDS)-0833, 2021). A site's number counts its element's sites in the structure's order.", "Spin–orbit coupling is left out, which can move the gradients at and beside Ir. In our tests it moved some heavy elements' by next to nothing, and Bi's in Bi₂Se₃ by over half."], "caution": "Some of these results are doubtful; see the notes after them.", "structure": {"cell": {"a": 10.325, "b": 12.699, "c": 5.83}, "sites": [["La", "8j", 0.2257, 0.3603, 0], ["Ir", "4a", 0, 0, 0.25], ["Ir", "8j", 0.1021, 0.644, 0], ["Al", "4b", 0.5, 0, 0.25], ["Al", "8g", 0, 0.211, 0.25], ["Al", "8j", 0.163, 0.0891, 0]], "relaxed_in": "r²SCAN", "starting_structure": "a calculated one from the Alexandria database"}, "values": {"sites": {"La": {"Vzz_1e21_V_per_m2": 4.38, "asymmetry": 0.11, "isotope": "139La", "quadrupole_coupling_size_MHz": 21.8, "highest_NQR_line_MHz": 4.67}, "Ir1": {"Vzz_1e21_V_per_m2": -10.7, "asymmetry": 0.41, "Vzz_axis": "along c", "isotope": "191Ir", "quadrupole_coupling_size_MHz": 212, "highest_NQR_line_MHz": 109}, "Ir2": {"Vzz_1e21_V_per_m2": -22.9, "asymmetry": 0.68, "Vzz_axis": "at 50° to its shortest bond (to Al)", "isotope": "191Ir", "quadrupole_coupling_size_MHz": 452, "highest_NQR_line_MHz": 243}, "Al1": {"Vzz_1e21_V_per_m2": -1.69, "asymmetry": 0.47, "isotope": "27Al", "quadrupole_coupling_size_MHz": 5.99, "highest_NQR_line_MHz": 1.73}, "Al2": {"Vzz_1e21_V_per_m2": 2.19, "asymmetry": 0.96, "isotope": "27Al", "quadrupole_coupling_size_MHz": 7.77, "highest_NQR_line_MHz": 2.07}, "Al3": {"Vzz_1e21_V_per_m2": -3.28, "asymmetry": 0.98, "isotope": "27Al", "quadrupole_coupling_size_MHz": 11.6, "highest_NQR_line_MHz": 3.09}}}, "ground_state": {"method": "r²SCAN", "program": "dft", "energy_above_hull_meV_per_atom": 32, "magnetic_order": "none"}, "notes_on_the_results": {"notes": ["By Löwdin's projections in the DFT code, Ir1's d orbitals hold 8.11 electrons, and dxy + dx²−y² − (dxz + dyz)/2 − dz² is +0.01, with z along the axis of Vzz; Ir2's d orbitals hold 8.17 electrons, and dxy + dx²−y² − (dxz + dyz)/2 − dz² is +0.10, with z along the axis of Vzz. These counts move charge from anions to cations, so they compare only between sites with like neighbours, and to about 0.03 electron. A positive imbalance makes Vzz more positive, but uneven p orbitals, which aren't counted, often outweigh it.", "The gradient at Ir1 and Ir2 is less sure than the known error says.", "At La, Al1, Al2 and Al3, a coarser mesh of k-points may change the gradient by up to a quarter, or by 0.04 × 10²¹ V/m² where it is small.", "Where the asymmetry is near 1, Vzz's sign and axis say little."]}, "run_times": {"this_property": ["r²SCAN single point with electric field gradients (20 atoms, 540 k-points): 3.8 min on 4 vCPUs (Intel Xeon).", "r²SCAN single point with electric field gradients on a coarser k-mesh as a check (20 atoms, 288 k-points): 1.9 min on 4 vCPUs (Intel Xeon).", "r²SCAN single point (20 atoms, 288 k-points): 11 s on 16 vCPUs (AMD EPYC).", "Together these used 26 vCPU-minutes."]}}